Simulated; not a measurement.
{"formula": "LaRhPt", "space_group": "P-6m2", "property": "electric field gradients and quadrupole couplings", "method": {"name": "r²SCAN", "program": "dft", "known_error": "These runs use's own PAW data, which differ from the ground state's."}, "notes": ["The gradients are for atoms at rest. Vzz is the tensor's principal value of largest size. A coupling is the size of eQVzz/h, for the isotope's tabulated quadrupole moment Q (Stone, IAEA, INDC(NDS)-0833, 2021).", "Spin–orbit coupling is left out, which can move the gradients at and beside Pt. In our tests it moved some heavy elements' by next to nothing, and Bi's in Bi₂Se₃ by over half.", "We haven't compared a gradient at Pt with measurement, so the known error doesn't cover it."], "caution": "Some of these results are doubtful; see the notes after them.", "structure": {"cell": {"a": 4.368, "c": 4.047}, "sites": [["La", "1a", 0, 0, 0], ["Rh", "1d", "1/3", "2/3", 0.5], ["Pt", "1f", "2/3", "1/3", 0.5]], "relaxed_in": "r²SCAN", "starting_structure": "a calculated one from the Alexandria database"}, "values": {"sites": {"La": {"Vzz_1e21_V_per_m2": -7.59, "asymmetry": 0.0, "isotope": "139La", "quadrupole_coupling_size_MHz": 37.8, "highest_NQR_line_MHz": 8.1}, "Rh": {"Vzz_1e21_V_per_m2": -1.96, "asymmetry": 0.0}, "Pt": {"Vzz_1e21_V_per_m2": 10.1, "asymmetry": 0.0, "Vzz_axis": "along c"}}}, "ground_state": {"method": "r²SCAN", "program": "dft", "energy_above_hull_meV_per_atom": 62, "magnetic_order": "none"}, "notes_on_the_results": {"notes": ["By Löwdin's projections in the DFT code, Pt's d orbitals hold 8.96 electrons, and dxy + dx²−y² − (dxz + dyz)/2 − dz² is −0.28, with z along the axis of Vzz. These counts move charge from anions to cations, so they compare only between sites with like neighbours, and to about 0.03 electron. A positive imbalance makes Vzz more positive, but uneven p orbitals, which aren't counted, often outweigh it.", "The gradient at Pt is what is left of large parts that cancel.", "At La and Rh, a coarser mesh of k-points may change the gradient by up to a quarter, or by 0.04 × 10²¹ V/m² where it is small.", "The remaining notes are on the crystal's structure and ground state.", "The crystal lies 62 meV per atom above another structure of this formula, one built by analogy with a form of CeRhPt, in space group Imma."]}, "run_times": {"this_property": ["r²SCAN single point with electric field gradients (3 atoms, 18,928 k-points): 52 s on 4 vCPUs (Intel Xeon).", "r²SCAN single point with electric field gradients on a coarser k-mesh as a check (3 atoms, 7,220 k-points): 32 s on 4 vCPUs (Intel Xeon).", "r²SCAN single point (3 atoms, 3,825 k-points): 17 s on 4 vCPUs (Intel Xeon).", "Together these used 6.7 vCPU-minutes."]}}